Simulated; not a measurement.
{"formula": "BiGaTe", "space_group": "Cm", "property": "point defect", "of": {"defect": "Te vacancy", "site": ["Te", "2a", 0.7798, 0, 0.2101]}, "method": {"name": "r²SCAN+rVV10 supercell at one k-point, searched from several starting structures in PBEsol, corrected for its size, and set against HSE06's band edges", "program": "VASP 6.6.1, with our DFT code for the band edges and the permittivity, and pydefect 0.10.1 for the correction", "known_error": "Seven anion vacancies' levels were 0.6 eV from measured ones on average; formation energies were 0.5 eV off for Schottky and Frenkel pairs, nearly all in halides, and a like calculation of neutral oxygen vacancies was 0.8 eV off."}, "notes": ["Charges from +2 to −4 were calculated, in a supercell of 48 atoms whose images lie 10.8 Å apart. There, at one mean-value k-point, away from Γ, VASP relaxed 23 defect structures with PBEsol, and then, with r²SCAN+rVV10, the best at each charge that the defect held. A relaxation stops, often at its first step in the second functional, once it is predicted to gain under 4 meV more in the first or 8 meV in the second, and that gain is counted. One that runs out of steps may have up to 50 meV left. The size correction (after Kumagai and Oba) uses a static permittivity of 9.5 to 13.8 by axis. Of two sites it is on the one that is lowest at a charge of 0, by 0.10 eV in PBEsol. Its other charges were started only there, and on another site its levels may differ.", "The remaining notes are on the crystal's structure and ground state.", "The ground state's two gaps alone don't show whether spin–orbit coupling has inverted the bands.", "Without spin–orbit coupling, the gap in r²SCAN+rVV10 of a compound of Pb, Bi or Po can be far wider than the real one, as it is in PbTe and Bi₂Te₃.", "With spin–orbit coupling a gap in r²SCAN+rVV10 is usually too narrow, unless the bands are inverted, so it needn't be nearer the real one than the gap without."], "caution": "Some of these results are doubtful; see the notes after them.", "structure": {"cell": {"a": 16.307, "b": 4.151, "c": 6.856, "beta": 115.49}, "sites": [["Bi", "2a", 0, 0, 0], ["Bi", "2a", 0.4931, 0, 0.678], ["Ga", "2a", 0.1836, 0, 0.2512], ["Ga", "2a", 0.674, 0, 0.7872], ["Te", "2a", 0.2502, 0, 0.6809], ["Te", "2a", 0.7798, 0, 0.2101]], "relaxed_in": "r²SCAN+rVV10", "starting_structure": "a calculated one from the Alexandria database"}, "values": {"host_band_gap_eV": 1.5, "stable_charges": [2, 0, -1, -2], "transition_levels": [{"charges": "+2/0", "above_valence_band_eV": 0.08, "below_conduction_band_eV": 1.42}, {"charges": "0/-1", "above_valence_band_eV": 0.84, "below_conduction_band_eV": 0.66}, {"charges": "-1/-2", "above_valence_band_eV": 1.19, "below_conduction_band_eV": 0.3}], "formation_energy_with_fermi_level_at_valence_band_top_eV": {"+2": 1.42, "+1": 1.8, "0": 1.57, "-1": 2.41, "-2": 3.61, "-4": 7.4}, "formation_energy_with_fermi_level_in_mid_gap_eV": 1.57, "growth_for_these_energies": {"favours_the_defect": "most", "chemical_potentials_from_elements_at_0_K_eV": {"Te": -0.83}, "in_equilibrium_with": ["the phases into which the crystal would decompose, in its place", "elemental Ga", "solid GaTe from the Materials Project"]}, "opposite_growth": {"chemical_potentials_from_elements_at_0_K_eV": {"Te": -0.47}, "in_equilibrium_with": ["the phases into which the crystal would decompose, in its place", "elemental Bi", "solid Bi₄Te₃ from the Materials Project"], "adds_to_formation_energy_eV": 0.36}, "unpaired_electrons": {"+2": 0, "0": 0, "-1": 1, "-2": 0}, "capture_of_a_carrier": {"charge_before": -1, "captures": "hole", "zero_phonon_line_eV": 0.84, "relaxation_energy_eV": 0.16, "mean_phonon_energy_meV": 15, "huang_rhys_factor": 11.1, "classical_barrier_to_nonradiative_capture_eV": 0.71, "emission_peak_if_radiative_eV": 0.68, "emission_width_at_300_K_eV": 0.22}}, "ground_state": {"method": "r²SCAN+rVV10", "program": "our DFT code", "energy_above_hull_meV_per_atom": 52, "magnetic_order": "none"}, "notes_on_the_results": {"notes": ["Aligned by the mean electrostatic potential, HSE06's valence-band top lies 0.13 eV below r²SCAN+rVV10's, and its conduction-band bottom 0.20 eV above r²SCAN+rVV10's, whose gap is 1.16 eV with the supercell's settings. These values leave out spin–orbit coupling, which narrows the ground state's gap by 0.59 eV. Unless it is said below, a deep level stays put while those edges move, so its depth changes by that edge's shift.", "The level (+2/0) takes more than one electron at once (negative U), and there the charge +1 lies 0.31 eV higher.", "At a charge of 0, its 3 nearest Ga (at first 2.66 to 2.69 Å away) move by 0.1 to 0.6 Å inwards. At a charge of −1, with one unpaired electron and 71% of the atoms' spin on two Bi and two Ga, its 3 nearest Ga (at first 2.66 to 2.69 Å away) move by 0.2 to 0.7 Å inwards. At a charge of +2, its 3 nearest Ga (at first 2.66 to 2.69 Å away) move by 0.4 to 0.7 Å outwards. At a charge of −2, one Ga atom nearby moves 1.2 Å towards the site, and then has 2 Ga at 2.54 Å and 1 Bi at 2.77 Å.", "These energies put the crystal 52 meV per atom above its competing phases of other formulas, so it is taken as level with them, which narrows the chemical potentials' range or fixes them.", "At a charge of −1 the defect can capture a hole from the valence-band top, which frees 0.84 eV. The atoms then move, by 5.6 amu^½ Å in mass-weighted distance, and give 0.16 eV to phonons, so the emission peaks at 0.68 eV. Of that relaxation, 0.03 eV is the correction for the cell's size, mostly for the ions' polarisation beyond it. The motion and its forces are only those within the cell. By the forces that set off that motion, the phonons' mean energy is 15 meV, and so the Huang–Rhys factor is 11. That makes the band 0.11 eV wide at half its height in the cold, and 0.22 eV at 300 K. The two states' parabolas cross 0.71 eV up, which is the classical barrier to capture without light. Any error in HSE06's gap passes into these energies. Stiff modes rule the phonons' mean energy, so the Huang–Rhys factor is a lower bound. In our tests in GaN, this method's emission peaks were 0.15 to 0.9 eV too low.", "That near the valence-band top, and at so high a charge, (+2/0) may not lie in the gap at all, given the error of the correction for the cell's size.", "No growth is in equilibrium with so unstable a crystal. Its own atoms' chemical potentials are on average 0.05 eV higher than those that are used, and one element's may be many times that, which would shift the formation energies, but not the levels.", "At a charge of −4, where it isn't stable, the last carriers may be the band's own, which only so small a cell holds near the defect. The size correction reaches 2.3 eV, so the energy at a charge of −4 is less sure. The level (+2/0) lies inside r²SCAN's own valence band, and would leave the gap if it moved with that edge to HSE06's. Only the nearest neighbours are listed, so longer bonds may be left out."]}, "run_times": {"this_property": ["Our DFT code, r²SCAN single point, 2 runs (6 atoms): 8 s (48 k-points) and 18 s (200 k-points) on 4 vCPUs (AMD EPYC).", "Our DFT code, r²SCAN single point with band energies, 5 runs (6 atoms): from 10 s (48 k-points, bands at 11 k-points) to 24 s (135 k-points, bands at 4 k-points) on 4 vCPUs, summing to 90 s.", "Our DFT code, HSE06 single point with band energies (6 atoms, 80 k-points, bands at 5 k-points): 3.4 min on 16 vCPUs (Intel Xeon).", "Our DFT code, r²SCAN DFPT Γ-point phonons, permittivity and Born charges with their ground state (6 atoms, 135 k-points, 525-point k-mesh for the density and further k-points of its own for the field's response): 2.6 min on 16 vCPUs (Intel Xeon).", "pydefect, finite-size charge corrections, 25 runs: 2 s each on 4 vCPUs (Intel Xeon), summing to 50 s.", "Its runs, timed or not, include those on the perfect crystal, and any on an element, but not those behind its hull of competing phases."]}}